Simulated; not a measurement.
{"formula": "Bi4(P2Se6)3", "space_group": "P-1", "property": "point defect", "of": {"defect": "N on Se's site", "site": ["Se", "2i", 0.3009, 0.1887, 0.244]}, "method": {"name": "r²SCAN+rVV10 supercell at one k-point, searched from several starting structures in PBEsol, corrected for its size, and set against HSE06's band edges", "program": "VASP 6.6.1, with our DFT code for the band edges and the permittivity, and pydefect 0.10.1 for the correction", "known_error": "Twenty-four acceptors' levels were 0.26 eV from measured ones on average, and mostly too deep, and localised holes were up to 0.8 eV too deep; formation energies were 0.5 eV off for Schottky and Frenkel pairs, nearly all in halides, and a like calculation of neutral oxygen vacancies was 0.8 eV off."}, "notes": ["N₂ is taken as no richer than at 1000 K and 1 bar, and all else is at 0 K.", "Only the nearest neighbours are listed, so longer bonds may be left out.", "The remaining notes are on the crystal's structure and ground state.", "Without spin–orbit coupling, the gap in r²SCAN+rVV10 of a compound of Pb, Bi or Po can be far wider than the real one, as it is in PbTe and Bi₂Te₃.", "With spin–orbit coupling a gap in r²SCAN+rVV10 is usually too narrow, so it needn't be nearer the real one than the gap without."], "caution": "Some of these results are doubtful; see the notes after them.", "values": {"host_band_gap_eV": 2.04, "stable_charges": [0, -1], "further_charges_may_be_stable": true, "transition_levels": [{"charges": "0/-1", "above_valence_band_eV": 0.33, "below_conduction_band_eV": 1.72, "kind": "hole localised at the defect"}], "formation_energy_with_fermi_level_at_valence_band_top_eV": {"+3": 2.92, "0": 2.56, "-1": 2.89}, "formation_energy_with_fermi_level_in_mid_gap_eV": 1.87, "growth_for_these_energies": {"favours_the_defect": "most", "chemical_potentials_from_elements_at_0_K_eV": {"N": -1.03, "Se": -0.21}, "in_equilibrium_with": ["N₂ gas at 1000 K and 1 bar", "elemental P", "solid Bi₂Se₃ from the Materials Project"]}, "unpaired_electrons": {"0": 1, "-1": 0}, "capture_of_a_carrier": {"charge_before": 0, "captures": "electron", "zero_phonon_line_eV": 1.72, "relaxation_energy_eV": 0.61, "mean_phonon_energy_meV": 23, "huang_rhys_factor": 26.2, "classical_barrier_to_nonradiative_capture_eV": 0.5, "emission_peak_if_radiative_eV": 1.11, "emission_width_at_300_K_eV": 0.43}}, "structure": {"cell": {"a": 6.796, "b": 12.261, "c": 17.899, "alpha": 93.81, "beta": 90.43, "gamma": 91.58}, "sites": [["Bi", "2i", 0.0211, 0.1001, 0.1128], ["Bi", "2i", 0.0664, 0.4673, 0.8108], ["Bi", "2i", 0.4317, 0.9721, 0.3103], ["Bi", "2i", 0.4704, 0.6053, 0.6158], ["P", "2i", 0.0525, 0.1647, 0.7716], ["P", "2i", 0.0611, 0.4894, 0.4423], ["P", "2i", 0.0732, 0.8248, 0.113], ["P", "2i", 0.4278, 0.4131, 0.1512], ["P", "2i", 0.4308, 0.0792, 0.4872], ["P", "2i", 0.4523, 0.7468, 0.8197], ["Se", "2i", 0.1168, 0.9888, 0.7494], ["Se", "2i", 0.1203, 0.3179, 0.4193], ["Se", "2i", 0.1432, 0.6553, 0.0835], ["Se", "2i", 0.155, 0.3782, 0.0861], ["Se", "2i", 0.1593, 0.4362, 0.6271], ["Se", "2i", 0.1725, 0.7771, 0.3009], ["Se", "2i", 0.1651, 0.0294, 0.4216], ["Se", "2i", 0.1677, 0.1043, 0.9519], ["Se", "2i", 0.1986, 0.7008, 0.7463], ["Se", "2i", 0.3009, 0.1887, 0.244], ["Se", "2i", 0.3144, 0.2706, 0.779], ["Se", "2i", 0.3273, 0.9396, 0.114], ["Se", "2i", 0.3344, 0.5949, 0.446], ["Se", "2i", 0.3514, 0.8501, 0.5869], ["Se", "2i", 0.3552, 0.5102, 0.9203], ["Se", "2i", 0.3643, 0.1668, 0.5938], ["Se", "2i", 0.3753, 0.5095, 0.258], ["Se", "2i", 0.3886, 0.8322, 0.9267]], "relaxed_in": "r²SCAN+rVV10", "starting_structure": "a measured one from the Crystallography Open Database"}, "ground_state": {"method": "r²SCAN+rVV10", "program": "our DFT code", "energy_above_hull_meV_per_atom": 0, "magnetic_order": "none"}, "notes_on_the_results": {"notes": ["Charges from +3 to −1 were calculated, in a supercell of 112 atoms whose images lie 13.6 Å apart. There, at one mean-value k-point, away from Γ, VASP relaxed 18 defect structures with PBEsol, and then, with r²SCAN+rVV10, the best at each charge that the defect held. A relaxation stops, often at its first step in the second functional, once it is predicted to gain under 4 meV more in the first or 8 meV in the second, and that gain is counted. One that runs out of steps may have up to 50 meV left. The size correction (after Kumagai and Oba) uses a static permittivity of 22 to 40 by axis. Of three sites it is on the one that is lowest at a charge of −1, by 0.11 and 0.22 eV in PBEsol. Its other charges were started only there, and on another site its levels may differ. Of the 18 sites that Se has, only three were calculated.", "Aligned by the mean electrostatic potential, HSE06's valence-band top lies 0.26 eV below r²SCAN+rVV10's, and its conduction-band bottom 0.15 eV above r²SCAN+rVV10's, whose gap is 1.63 eV with the supercell's settings. These values leave out spin–orbit coupling, which narrows the ground state's gap by 0.39 eV. Unless it is said below, a deep level stays put while those edges move, so its depth changes by that edge's shift.", "At the level (0/−1) the hole is localised on a pair of Se that were 3.82 Å apart. Its energy is taken from the orbital that it empties, in the distorted cell with that orbital filled, since r²SCAN would spread it out, and moves with the valence-band top from r²SCAN to HSE06. It isn't known whether the defect can turn positive, since no starting structure put a second hole into the first one's distortion.", "At a charge of −1, it has 1 P at 1.60 Å, where Se had 1 P at 2.19 Å, and lies 0.5 Å off the site. At a charge of 0 the defect has the localised hole. It is shared by two Se, which close from 3.82 to 3.24 Å and hold 45% and 33% of its orbital.", "At a charge of +3 it or the atoms near it can rearrange, but the best such structure that was found misses being stable by 0.36 eV where it comes nearest: it has 2 Se at 1.85 to 1.89 Å, where Se had 1 P at 2.19 Å (of which 1 P is now 4.73 Å away), and lies 2.0 Å off the site, and one P atom has moved 1.1 Å away from the defect's site.", "At a charge of 0 the defect can capture an electron from the conduction-band bottom, which frees 1.72 eV. The atoms then move, by 6.5 amu^½ Å in mass-weighted distance, and give 0.61 eV to phonons, so the emission peaks at 1.11 eV. Of that relaxation, 0.09 eV is the correction for the cell's size, mostly for the ions' polarisation beyond it. The motion and its forces are only those within the cell. By the forces that set off that motion, the phonons' mean energy is 23 meV, and so the Huang–Rhys factor is 26. That makes the band 0.28 eV wide at half its height in the cold, and 0.43 eV at 300 K. The two states' parabolas cross 0.50 eV up, which is the classical barrier to capture without light. Any error in HSE06's gap passes into these energies. Stiff modes rule the phonons' mean energy, so the Huang–Rhys factor is a lower bound. In our tests in GaN, this method's emission peaks were 0.15 to 0.9 eV too low.", "With the Fermi level at the valence-band top, the formation energy is 3.58 eV at a charge of +1. By these runs that charge is never stable, and in a larger cell the defect may not keep it.", "Another form of this crystal is 1 meV per atom lower, so this one may be unstable to a distortion that this supercell can't hold.", "The remaining notes are on the crystal's structure and ground state.", "The ground state's band edges weren't searched for again with spin–orbit coupling, so its gap with that may be too wide."]}, "run_times": {"this_property": ["Our DFT code, r²SCAN single point, 2 runs (56 atoms): 22 s (6 k-points) and 65 s (30 k-points) on 16 vCPUs (AMD EPYC).", "Our DFT code, r²SCAN single point with band energies, 4 runs (56 atoms): from 45 s (18 k-points, bands at 4 k-points) to 2.5 min (6 k-points, bands at 70 k-points) on 16 vCPUs (AMD EPYC), summing to 6.3 min.", "Our DFT code, HSE06 single point with band energies (56 atoms, 4 k-points, bands at 3 k-points): 31 min on 32 vCPUs (AMD EPYC).", "Our DFT code, r²SCAN DFPT Γ-point phonons, permittivity and Born charges with their ground state (56 atoms, 12 k-points, further k-points of its own for the field's response): 33 min on 16 vCPUs (AMD EPYC).", "pydefect, finite-size charge corrections, 29 runs: 2 to 5 s each on 4 vCPUs, summing to 82 s.", "Its runs, timed or not, include those on the perfect crystal, and any on an element, but not those behind its hull of competing phases."]}}